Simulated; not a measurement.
{"formula": "Zn3TeSe2", "space_group": "Cc", "property": "large polarons", "method": {"name": "r²SCAN+rVV10, by Fröhlich's model and Feynman's solution of it, from the band masses, the Born charges and the vibrations at Γ, with the response to a field in r²SCAN", "program": "dft", "known_error": "In our tests on six simple semiconductors and halides, the electrons' coupling lay within 20% of the value that follows from measurements in five (listed by Devreese, arXiv:cond-mat/0004497) and was half of it in CuCl (whose measured phonon we took from memory), and holes, edges of d or f bands and compounds of Pb, Bi or Po weren't tested."}, "notes": ["Spin–orbit coupling is left out. Where an edge is made of the levels of Te or Se, other than s levels, it can change that carrier's mass severalfold, and the other values change with the mass.", "Masses are in electron masses, at the polar phonons' energy from each band edge, and α is the Fröhlich coupling. The model leaves out short-range forces, which can trap a carrier whatever its α.", "The remaining notes are on the crystal's structure and ground state.", "The gap in r²SCAN+rVV10 is typically 20 to 30% too narrow, by our tests.", "With spin–orbit coupling a gap in r²SCAN+rVV10 is usually too narrow, so it needn't be nearer the real one than the gap without."], "structure": {"cell": {"a": 7.088, "b": 12.278, "c": 7.086, "beta": 109.43}, "sites": [["Zn", "4a", 0, 0.0824, 0], ["Zn", "4a", 0.0215, 0.2409, 0.5016], ["Zn", "4a", 0.0264, 0.4066, 0.0202], ["Te", "4a", 0.3911, 0.0853, 0.1315], ["Se", "4a", 0.39, 0.2541, 0.6326], ["Se", "4a", 0.3912, 0.4172, 0.1319]], "relaxed_in": "r²SCAN+rVV10", "starting_structure": "a calculated one from the Alexandria database"}, "values": {"electron_frohlich_coupling": 0.315, "electron_polaron_binding_meV": 9.2, "electron_polaron_mass_m_e": 0.13, "hole_frohlich_coupling": 0.668, "hole_polaron_binding_meV": 20, "hole_polaron_mass_m_e": 0.56, "mean_longitudinal_polar_phonon_meV": 29}, "ground_state": {"method": "r²SCAN+rVV10", "program": "dft", "energy_above_hull_meV_per_atom": 14, "magnetic_order": "none"}, "notes_on_the_results": {"notes": ["ε∞ is 6.94 and ε₀ is 9.81, and 1/ε∞ − 1/ε₀, as a mean over directions, is 0.0422. The longitudinal polar modes that screen most lie at about 29 meV.", "Electrons, at Γ: the conductivity mass is 0.12, and α uses ⟨√m⟩² = 0.12. Summed over the polar modes, α is 0.31, and with a mean phonon of 29 meV the length √(ħ/2mω) is 33.0 Å. The polaron is bound by 9.2 meV, and its mass is 0.13.", "Holes, at Γ: the conductivity mass is 0.47, and α uses ⟨√m⟩² = 0.54. Summed over the polar modes, α is 0.67, and with a mean phonon of 29 meV the length √(ħ/2mω) is 15.5 Å. The polaron is bound by 19.7 meV, and its mass is 0.56. With the band's anisotropy, the coupling adds to the polaron's mass, to first order, as α = 0.97 would in a round band. By direction and band, the masses run from about 0.10 to 2.0 or more, so one mass stands for them only roughly.", "Each band within 0.12 eV of an edge is calculated out to 0.4 Å⁻¹ from it, and interpolated smoothly between the calculated directions. The conductivity mass is from the carriers' mean squared speed in those bands, by Boltzmann's weights. Their kT is set to two fifths of the phonons' energy, so that a parabolic band's current would be carried at that energy.", "For the coupling and the range of masses, a band is taken as a parabola in each direction, which understates α and the polaron's mass where it flattens further out. Where it doesn't reach the phonons' energy, the parabola is fitted where it comes nearest to that, and is rough. In the coupling, a split-off band counts by its Boltzmann factor at 300 K, or is left out if it's over 0.04 eV away and flat in some direction. A polaron's mass is the conductivity mass times the factor that Feynman's whole solution gives for the ellipsoid that best fits its band."]}, "run_times": {"this_property": ["r²SCAN+rVV10 finite-difference Γ-point phonons with their ground state (12 atoms, 60 k-points): 3.9 min on 16 vCPUs (AMD EPYC).", "r²SCAN DFPT permittivity and Born charges with their ground state (12 atoms, 60 k-points, 6×6×6 k-mesh for the density and further k-points of its own for the field's response): 2.1 min on 16 vCPUs (AMD EPYC).", "r²SCAN+rVV10 single point with band energies (12 atoms, 36 k-points, bands at 105 k-points): 20 s on 16 vCPUs (AMD EPYC).", "r²SCAN+rVV10 single point with band energies, 4 runs (12 atoms, 36 k-points): from 11 s (bands at 6 k-points) to 1.8 min (bands at 169 k-points) on 4 vCPUs, summing to 2.4 min.", "Together these used 1.9 vCPU-hours."]}}